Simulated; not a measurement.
{"formula": "Pd8BiTe2", "space_group": "C2/m", "property": "plasma frequency and Fermi velocity", "method": {"name": "r²SCAN", "program": "The DFT code and BoltzTraP2 26.3.1", "known_error": "In our tests on 28 metals, its plasma frequencies missed the measured ones by 13% in the median and were mostly too high, most of all in the magnets Fe and FeSn, at 1.7 and 2.6 times the measured."}, "notes": ["BoltzTraP2 interpolated the bands from 908 irreducible k-points. The sums over the Fermi surface are at 300 K, without spin–orbit coupling. The plasma frequency is Drude's, unscreened. All electrons are taken to have one mean free path λ, which isn't calculated. Correlations that make electrons heavier are left out."], "structure": {"cell": {"a": 15.391, "b": 4.164, "c": 6.367, "beta": 108.33}, "sites": [["Pd", "4i", 0.0868, 0, 0.4592], ["Pd", "4i", 0.1816, 0, 0.9284], ["Pd", "4i", 0.3596, 0, 0.8001], ["Pd", "4i", 0.462, 0, 0.2654], ["Bi", "2a", 0, 0, 0], ["Te", "4i", 0.3055, 0, 0.342]], "relaxed_in": "r²SCAN", "starting_structure": "a calculated one from the Alexandria database"}, "values": {"plasma_frequency_eV": 3.34, "rms_fermi_velocity_1e5_m_per_s": 4.35, "resistivity_times_mean_free_path_1e-16_ohm_m2": 20.3, "lowest_plasma_frequency_eV": 2.83, "highest_plasma_frequency_eV": 3.58, "resistivity_times_mean_free_path_along_best_axis_1e-16_ohm_m2": 17.9, "resistivity_times_mean_free_path_along_worst_axis_1e-16_ohm_m2": 26.6}, "ground_state": {"method": "r²SCAN", "program": "dft", "energy_above_hull_meV_per_atom": 19, "magnetic_order": "none"}, "notes_on_the_results": {"notes": ["The plasma frequency is 3.58 eV at 26° from the normal to the ab plane, 3.57 along b and 2.83 at 7° from [10−1], with a root mean square of 3.34. On their own k-mesh, these sums have 0.40 states per eV and atom at the Fermi level.", "The resistivity times λ is 17.9 × 10⁻¹⁶ Ω m² at 23° from the normal to the ab plane, 18.4 along b and 26.6 at 4° from [10−1], with a harmonic mean of 20.3."]}, "run_times": {"this_property": ["r²SCAN single point with band energies, 5 runs (11 atoms, 240 k-points): from 13 s (bands at 121 k-points) to 29 s (bands at 908 k-points) on 16 vCPUs (AMD EPYC), summing to 1.8 min.", "BoltzTraP2, band interpolation and Boltzmann transport, 3 runs (11 atoms, 6 bands): from 4 s (121 irreducible k-points) to 7 s (908 irreducible k-points) on 4 vCPUs (AMD EPYC), summing to 16 s.", "Together these used 30 vCPU-minutes."]}}